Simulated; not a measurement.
{"formula": "NbFe5", "space_group": "F-43m", "property": "magnetic ground state among collinear orders", "method": {"name": "r²SCAN", "program": "dft", "known_error": "On metals of V to Ni other than oxides and halides in our tests, it told rightly whether a magnet has a net moment or is an antiferromagnet in 82 of 96, made strong magnets' net moments 14% too large on average, and gave moments to 13 of 22 that have no magnetic order. Its competing phases and elements may have used one too. Put on one zero, their energies agreed within 0.13 meV per atom in nine of ten, but about one magnetic run in fifty ended in another state."}, "notes": ["The moments are spins alone, and a site's is that within a sphere whose radius is about 0.4 of its atom's shortest bond.", "A label such as Fe1 counts that element's sites, in the structure's order.", "Moments that are too large can reverse the polarisation's sign, as they do in iron.", "In our tests r²SCAN made most magnetic metals' net moments too large, a few by over half. A weak moment can be several times too large, and even a large one may not be real."], "caution": "Some of these results are doubtful; see the notes after them.", "values": {"magnetic_order": "ferrimagnetic", "kind_of_order_is_decided_in_this_method": true, "net_moment_μB_per_formula_unit": 11.57, "magnetisation_T": 1.74, "site_moments_μB": {"Nb": -0.81, "Fe1": 3.14, "Fe2": 2.54}, "spin_polarisation_at_fermi_level_percent": -23, "list_of_orders": [{"order": "parallel spins on Fe1 and Fe2 with Nb opposed", "energy_meV_per_magnetic_atom": 0}, {"order": "spins opposed in 1/4 of the Fe2–Fe2 pairs at 2.39 Å and 1/4 of the Fe1–Fe2 pairs at 2.80 Å", "energy_meV_per_magnetic_atom": 186}, {"order": "spins opposed in 1/3 of the Fe2–Fe2 pairs at 2.39 Å and 1/3 of the Fe1–Fe2 pairs at 2.80 Å", "energy_meV_per_magnetic_atom": 218}]}, "structure": {"cell": {"a": 6.763}, "sites": [["Nb", "4a", 0, 0, 0], ["Fe", "4c", 0.25, 0.25, 0.25], ["Fe", "16e", 0.6246, 0.6246, 0.6246]], "relaxed_in": "r²SCAN", "starting_structure": "a calculated one from the Alexandria database"}, "ground_state": {"method": "r²SCAN", "program": "dft", "energy_above_hull_meV_per_atom": 0}, "notes_on_the_results": {"notes": ["By their coarse meshes of k-points, the list's energies can be several meV off.", "The polarisation is averaged over about 0.1 eV, and is negative since it favours the minority spin.", "This is the lowest state found from 12 collinear starts. The list's distances and energies, per Fe, are from rougher runs with fewer k-points, on the structure relaxed from parallel spins. With the two compared states relaxed and with the full k-points, the best other state whose large spins aren't parallel lies 172 meV per Fe higher. The list leaves out further states, from +293 up."]}}